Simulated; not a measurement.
{"formula": "Sr2GeS8O28", "space_group": "P2_1/c", "property": "orbital make-up of the electronic states", "method": {"name": "r²SCAN, with Löwdin's projections of the states", "program": "our DFT code", "known_error": "In our tests on 61 crystals, our DFT code and VASP agreed within 0.05 eV on a centre and 1 point on a share nine times in ten, but another choice of orbitals often changes a share by 10 to 60% of itself, and typically moves a centre by 0.1 eV, or by 0.3 for an early metal's d and 0.7 for a metal's p."}, "notes": ["Our DFT code projects the states on free atoms' orbitals, made orthogonal by Löwdin's method, and our own script averages over energy, so counts and shares are approximate.", "A shell's centre is the mean energy of the middle 80% of its filled states, over all its element's atoms, and its marks are the means around their 10% and 90% points. Its count includes its share of the bonds, so a formally empty shell has one too.", "Energies are from the valence-band top, and states are counted down to −12 eV, or −17 for Ge 4s. A shell may have gaps between its marks, so its centre is a mean and needn't be a level. Weight in a distant band can pull a mark far out, and the centre too.", "The shares of the highest filled and the lowest empty state are means over any states that are degenerate with them. Those within 0.3 eV can differ, since a flatter band nearby can outweigh that state.", "The rest of the states lies in shells that aren't named, such as most elements' outer s, or in no orbital, as between the atoms. Most metals' empty p shells aren't projected on, so their neighbours' counts and shares take in part of that weight.", "The empty d shell of Sr is projected on for the shares, and not for the counts.", "The d shell of Sr is wide enough to take in part of the neighbours' states, so its weight in the filled states can be too high.", "The remaining notes are on the crystal's structure and ground state.", "The gap in r²SCAN is typically 20 to 30% too narrow, by our tests."], "caution": "Some of these results are doubtful; see the notes after them.", "structure": {"cell": {"a": 7.005, "b": 13.101, "c": 13.39, "beta": 114.04}, "sites": [["Sr", "4e", 0.3555, 0.1359, 0.6589], ["Ge", "2a", 0, 0, 0], ["S", "4e", 0.1246, 0.7201, 0.5883], ["S", "4e", 0.1853, 0.5284, 0.895], ["S", "4e", 0.2654, 0.0833, 0.2291], ["S", "4e", 0.2801, 0.1505, 0.9397], ["O", "4e", 0.0354, 0.6972, 0.0147], ["O", "4e", 0.0368, 0.0431, 0.6578], ["O", "4e", 0.0439, 0.1865, 0.8614], ["O", "4e", 0.081, 0.0223, 0.1492], ["O", "4e", 0.1419, 0.6258, 0.5276], ["O", "4e", 0.2188, 0.0826, 0.3336], ["O", "4e", 0.2489, 0.1885, 0.1977], ["O", "4e", 0.2457, 0.0604, 0.0013], ["O", "4e", 0.2661, 0.0063, 0.5062], ["O", "4e", 0.3079, 0.6037, 0.8695], ["O", "4e", 0.311, 0.7364, 0.6838], ["O", "4e", 0.3631, 0.1196, 0.8637], ["O", "4e", 0.3821, 0.2313, 0.0139], ["O", "4e", 0.4583, 0.0323, 0.2492]], "relaxed_in": "r²SCAN", "starting_structure": "a calculated one from the Materials Project"}, "values": {"filled_shells": {"Ge 4s": {"electrons_per_atom": 0.6, "centre_eV": -11.02, "lower_mark_eV": -12.2, "upper_mark_eV": -4.6}, "Ge 4p": {"electrons_per_atom": 1.1, "centre_eV": -8.15, "lower_mark_eV": -10.5, "upper_mark_eV": -3.6}, "S 3p": {"electrons_per_atom": 1.3, "centre_eV": -6.7, "lower_mark_eV": -10.9, "upper_mark_eV": -3.3}, "O 2p": {"electrons_per_atom": 4.8, "centre_eV": -3.33, "lower_mark_eV": -7.5, "upper_mark_eV": -1.0}}, "shares_within_0.3_eV_of_the_valence_band_top_percent": {"O 2p": 99, "the rest": 1}, "shares_within_0.3_eV_of_the_conduction_band_bottom_percent": {"Ge 4s": 41, "O 2p": 27, "S 3p": 8, "Sr 4d": 1, "the rest": 24}, "shares_of_the_highest_filled_state_percent": {"O 2p": 99, "the rest": 1}, "shares_of_the_lowest_empty_state_percent": {"Ge 4s": 39, "O 2p": 25, "S 3p": 7, "Sr 4d": 1, "the rest": 29}}, "ground_state": {"method": "r²SCAN", "program": "our DFT code", "energy_above_hull_meV_per_atom": 0, "magnetic_order": "none"}, "notes_on_the_results": {"notes": ["What a shell has below the lowest energy that is counted, as in the 2s bands of N, O and F, is left out, so its count can be short. That limit may run through a band here, so the marks and centres of Ge 4p and S 3p may depend on it."]}, "run_times": {"this_property": ["Our DFT code, r²SCAN single point with density of states, 2 runs (78 atoms, 36 k-points, 200-point k-mesh for the density of states): 6.2 to 6.7 min each on 16 vCPUs (AMD EPYC).", "Of these, the runs added for the analysis of the shells (methods run: r²SCAN) used 1.8 vCPU-hours.", "Of these, the runs added for the analysis of the band edges (methods run: r²SCAN) used 99 vCPU-minutes.", "A calculation may also rest on runs that weren't added for it."]}}